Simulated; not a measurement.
{"material": "amorphous Pr₀.₈Hf₀.₂O₁.₆ on 4H-SiC", "family": "amorphous insulators on GaN and silicon carbide", "design": {"channel": "4H-SiC", "host": "Pr", "guest": "Hf", "share": 0.2, "nitrogen": 0}, "what": "one periodic stack of amorphous Pr₀.₈Hf₀.₂O₁.₆ and 4H-SiC(0001), with two interfaces", "formula": "Hf7Pr28C120H24O68Si120", "method": "Quenched from the melt with the learned potential PET-MAD, and partly relaxed in r²SCAN (our DFT code) with the channel's inner planes held. The barriers use this stack's line-up, HSE06 edges for the channel, and dielectric-dependent PBE0 edges for the vibrating glass. The channel is two mirrored halves, whose backs are capped with hydrogen and face each other across a gap.", "check_against_measurements": {"summary": "Barriers for holes were compared with 18 photoemission values from three groups, mostly of simple oxides on GaN. A change of insulator within one group's values was 0.63 eV off, against 1.03 eV for predicting no change, but among the metal oxides alone it was hardly better than predicting no change. Barriers for electrons failed the same check (1.6 eV off, no better than no change), and oxynitrides, the interface's own dipole and the other properties are unchecked.", "properties": {"barrier for holes": {"bar": "missed, with an error in a change of 0.63 eV, where 0.5 was allowed and predicting no change gives 1.03", "least_change_taken_as_resolved": "0.65 eV"}}, "failed": {"barrier for electrons": "an error in a change of 1.63 eV, against a bar of 0.50 and 1.60 for predicting no change"}}, "known_limit": "Against 12 measured cases on GaN and SiC, ten of this method's conduction edges were within about 0.8 eV, as often high as low. MgO's was about 3 eV too low, and that of an oxide of Al and Ti 1.5 eV too high. So a change in the barrier for electrons between insulators was no better than predicting none. Where our DFT code holds a lanthanide's 4f shell in the core, it uses pslibrary's PAW files with an added f projector. That projector was set by agreement with VASP, so a repeat in VASP isn't wholly independent.", "caveats": ["The learned potential treated Pr as La. DFT has Pr with its 4f shell in the core, so the edges leave out any 4f levels.", "By our own rule, a cell is partly crystallised if its cations' strongest Bragg peak is over half a perfect crystal's. Glassy ones have 0.15 to 0.4 of it, and some lie between.", "The hybrid's gaps of these glasses can miss those of real films by about 2 eV either way. Silica's is 9.9 eV against a measured 8.9 (Afanas'ev and Stesmans, 2000), and MgO's barriers on GaN are 2.3 eV for holes and 0.1 for electrons, against a measured 1.2 and 2.8 (Supardan and colleagues, 2019)."], "caution": "Some of these results are doubtful; see the notes after them.", "quench_ps": 13.8, "partly_crystallised": false, "strongest_bragg_peak_of_the_cations": 0.432, "barriers_ev": {"electrons": 0.228, "holes": 1.877}, "r2scan_gap_at_one_k_point_ev": 1.523, "largest_force_left_ev_angstrom": 0.205, "structure_from_learned_potential": {"lattice_angstrom": [[9.228, 5.328, 0.0], [-9.228, 5.328, 0.0], [0.0, 0.0, 46.808]], "sites_fractional": [["Si", 0.0023, 0.5057, 0.5865], ["Si", 0.1627, 0.8376, 0.5843], ["Si", 0.0018, 0.0033, 0.5862], ["Si", 0.1679, 0.3359, 0.5868], ["Si", 0.3331, 0.6675, 0.5858], ["Si", 0.3344, 0.1664, 0.581], ["Si", 0.5019, 0.4997, 0.586], ["Si", 0.6684, 0.8331, 0.5876], ["Si", 0.4958, 0.9959, 0.5852], ["Si", 0.6655, 0.3302, 0.586], ["Si", 0.8319, 0.6657, 0.5868], ["Si", 0.8312, 0.1671, 0.5875], ["C", 0.1676, 0.6703, 0.572], ["C", 0.3323, 0.9992, 0.5705], ["C", 0.1669, 0.1694, 0.5717], ["C", 0.3344, 0.5003, 0.5727], ["C", 0.5013, 0.832, 0.5723], ["C", 0.5024, 0.3348, 0.5714], ["C", 0.6667, 0.6665, 0.5726], ["C", 0.8334, 0.0016, 0.5733], ["C", 0.6647, 0.1646, 0.5724], ["C", 0.8324, 0.4993, 0.5727], ["C", 0.995, 0.8334, 0.5718], ["C", 1.0, 0.335, 0.5733], ["Si", 0.1667, 0.6671, 0.5319], ["Si", 0.3333, 0.9998, 0.5308], ["Si", 0.1665, 0.1672, 0.5314], ["Si", 0.3335, 0.5001, 0.5321], ["Si", 0.5006, 0.8329, 0.5321], ["Si", 0.5006, 0.3337, 0.5313], ["Si", 0.6668, 0.667, 0.5322], ["Si", 0.833, 0.0001, 0.5325], ["Si", 0.6667, 0.1663, 0.5321], ["Si", 0.8332, 0.4999, 0.5322], ["Si", 0.9982, 0.8329, 0.5318], ["Si", 0.9998, 0.3335, 0.5325], ["C", 0.1667, 0.5, 0.5183], ["C", 0.3333, 0.8333, 0.5183], ["C", 0.1667, 1.0, 0.5183], ["C", 0.3333, 0.3333, 0.5183], ["C", 0.5, 0.6667, 0.5183], ["C", 0.5, 0.1667, 0.5183], ["C", 0.6667, 0.5, 0.5183], ["C", 0.8333, 0.8333, 0.5183], ["C", 0.6667, 1.0, 0.5183], ["C", 0.8333, 0.3333, 0.5183], ["C", 0.0, 0.6667, 0.5183], ["C", 0.0, 0.1667, 0.5183], ["Si", 0.1667, 0.5, 0.4779], ["Si", 0.3333, 0.8333, 0.4779], ["Si", 0.1667, 1.0, 0.4779], ["Si", 0.3333, 0.3333, 0.4779], ["Si", 0.5, 0.6667, 0.4779], ["Si", 0.5, 0.1667, 0.4779], ["Si", 0.6667, 0.5, 0.4779], ["Si", 0.8333, 0.8333, 0.4779], ["Si", 0.6667, 1.0, 0.4779], ["Si", 0.8333, 0.3333, 0.4779], ["Si", 0.0, 0.6667, 0.4779], ["Si", 0.0, 0.1667, 0.4779], ["C", 0.1667, 0.6667, 0.4644], ["C", 0.3333, 0.0, 0.4644], ["C", 0.1667, 0.1667, 0.4644], ["C", 0.3333, 0.5, 0.4644], ["C", 0.5, 0.8333, 0.4644], ["C", 0.5, 0.3333, 0.4644], ["C", 0.6667, 0.6667, 0.4644], ["C", 0.8333, 0.0, 0.4644], ["C", 0.6667, 0.1667, 0.4644], ["C", 0.8333, 0.5, 0.4644], ["C", 0.0, 0.8333, 0.4644], ["C", 0.0, 0.3333, 0.4644], ["Si", 0.1667, 0.6667, 0.4241], ["Si", 0.3333, 0.0, 0.4241], ["Si", 0.1667, 0.1667, 0.4241], ["Si", 0.3333, 0.5, 0.4241], ["Si", 0.5, 0.8333, 0.4241], ["Si", 0.5, 0.3333, 0.4241], ["Si", 0.6667, 0.6667, 0.4241], ["Si", 0.8333, 0.0, 0.4241], ["Si", 0.6667, 0.1667, 0.4241], ["Si", 0.8333, 0.5, 0.4241], ["Si", 0.0, 0.8333, 0.4241], ["Si", 0.0, 0.3333, 0.4241], ["C", 1.0, 0.5, 0.4108], ["C", 0.1667, 0.8333, 0.4108], ["C", 0.0, 0.0, 0.4108], ["C", 0.1667, 0.3333, 0.4108], ["C", 0.3333, 0.6667, 0.4108], ["C", 0.3333, 0.1667, 0.4108], ["C", 0.5, 0.5, 0.4108], ["C", 0.6667, 0.8333, 0.4108], ["C", 0.5, 1.0, 0.4108], ["C", 0.6667, 0.3333, 0.4108], ["C", 0.8333, 0.6667, 0.4108], ["C", 0.8333, 0.1667, 0.4108], ["Si", 1.0, 0.5, 0.3703], ["Si", 0.1667, 0.8333, 0.3703], ["Si", 0.0, 0.0, 0.3703], ["Si", 0.1667, 0.3333, 0.3703], ["Si", 0.3333, 0.6667, 0.3703], ["Si", 0.3333, 0.1667, 0.3703], ["Si", 0.5, 0.5, 0.3703], ["Si", 0.6667, 0.8333, 0.3703], ["Si", 0.5, 1.0, 0.3703], ["Si", 0.6667, 0.3333, 0.3703], ["Si", 0.8333, 0.6667, 0.3703], ["Si", 0.8333, 0.1667, 0.3703], ["C", 0.1667, 0.6667, 0.3568], ["C", 0.3333, 0.0, 0.3568], ["C", 0.1667, 0.1667, 0.3568], ["C", 0.3333, 0.5, 0.3568], ["C", 0.5, 0.8333, 0.3568], ["C", 0.5, 0.3333, 0.3568], ["C", 0.6667, 0.6667, 0.3568], ["C", 0.8333, 0.0, 0.3568], ["C", 0.6667, 0.1667, 0.3568], ["C", 0.8333, 0.5, 0.3568], ["C", 0.0, 0.8333, 0.3568], ["C", 0.0, 0.3333, 0.3568], ["H", 0.1667, 0.6667, 0.334], ["H", 0.3333, 0.0, 0.334], ["H", 0.1667, 0.1667, 0.334], ["H", 0.3333, 0.5, 0.334], ["H", 0.5, 0.8333, 0.334], ["H", 0.5, 0.3333, 0.334], ["H", 0.6667, 0.6667, 0.334], ["H", 0.8333, 0.0, 0.334], ["H", 0.6667, 0.1667, 0.334], ["H", 0.8333, 0.5, 0.334], ["H", 0.0, 0.8333, 0.334], ["H", 0.0, 0.3333, 0.334], ["Si", 0.9997, 0.4993, 0.9973], ["Si", 0.1709, 0.8308, 0.0003], ["Si", 0.9968, 0.0045, 0.9997], ["Si", 0.1641, 0.3322, 0.0006], ["Si", 0.34, 0.6652, 0.9993], ["Si", 0.331, 0.1634, 0.9983], ["Si", 0.5052, 0.5031, 0.9993], ["Si", 0.6669, 0.8343, 0.0032], ["Si", 0.4978, 0.9962, 0.0007], ["Si", 0.6648, 0.3322, 0.999], ["Si", 0.8372, 0.6732, 0.9987], ["Si", 0.8255, 0.1649, 0.9998], ["C", 0.1688, 0.6626, 0.0126], ["C", 0.333, 0.9996, 0.0137], ["C", 0.1661, 0.1664, 0.0133], ["C", 0.3354, 0.4983, 0.0132], ["C", 0.4995, 0.8316, 0.0146], ["C", 0.4985, 0.3327, 0.0125], ["C", 0.6696, 0.6676, 0.0139], ["C", 0.832, 0.0022, 0.0142], ["C", 0.6628, 0.1663, 0.0139], ["C", 0.8339, 0.5022, 0.0118], ["C", 0.0033, 0.8374, 0.0126], ["C", 0.9961, 0.3323, 0.0128], ["Si", 0.1669, 0.6654, 0.0532], ["Si", 0.3332, 0.0003, 0.0537], ["Si", 0.1668, 0.1664, 0.0535], ["Si", 0.3337, 0.4996, 0.0535], ["Si", 0.4998, 0.8329, 0.0544], ["Si", 0.4995, 0.333, 0.0531], ["Si", 0.6672, 0.6667, 0.054], ["Si", 0.8331, 0.0005, 0.0542], ["Si", 0.666, 0.167, 0.0538], ["Si", 0.8337, 0.5005, 0.0528], ["Si", 0.0007, 0.8341, 0.0533], ["Si", 0.9991, 0.3336, 0.0533], ["C", 0.1667, 0.5, 0.0671], ["C", 0.3333, 0.8333, 0.0671], ["C", 0.1667, 1.0, 0.0671], ["C", 0.3333, 0.3333, 0.0671], ["C", 0.5, 0.6667, 0.0671], ["C", 0.5, 0.1667, 0.0671], ["C", 0.6667, 0.5, 0.0671], ["C", 0.8333, 0.8333, 0.0671], ["C", 0.6667, 1.0, 0.0671], ["C", 0.8333, 0.3333, 0.0671], ["C", 0.0, 0.6667, 0.0671], ["C", 0.0, 0.1667, 0.0671], ["Si", 0.1667, 0.5, 0.1076], ["Si", 0.3333, 0.8333, 0.1076], ["Si", 0.1667, 1.0, 0.1076], ["Si", 0.3333, 0.3333, 0.1076], ["Si", 0.5, 0.6667, 0.1076], ["Si", 0.5, 0.1667, 0.1076], ["Si", 0.6667, 0.5, 0.1076], ["Si", 0.8333, 0.8333, 0.1076], ["Si", 0.6667, 1.0, 0.1076], ["Si", 0.8333, 0.3333, 0.1076], ["Si", 0.0, 0.6667, 0.1076], ["Si", 0.0, 0.1667, 0.1076], ["C", 0.1667, 0.6667, 0.1211], ["C", 0.3333, 0.0, 0.1211], ["C", 0.1667, 0.1667, 0.1211], ["C", 0.3333, 0.5, 0.1211], ["C", 0.5, 0.8333, 0.1211], ["C", 0.5, 0.3333, 0.1211], ["C", 0.6667, 0.6667, 0.1211], ["C", 0.8333, 0.0, 0.1211], ["C", 0.6667, 0.1667, 0.1211], ["C", 0.8333, 0.5, 0.1211], ["C", 0.0, 0.8333, 0.1211], ["C", 0.0, 0.3333, 0.1211], ["Si", 0.1667, 0.6667, 0.1614], ["Si", 0.3333, 0.0, 0.1614], ["Si", 0.1667, 0.1667, 0.1614], ["Si", 0.3333, 0.5, 0.1614], ["Si", 0.5, 0.8333, 0.1614], ["Si", 0.5, 0.3333, 0.1614], ["Si", 0.6667, 0.6667, 0.1614], ["Si", 0.8333, 0.0, 0.1614], ["Si", 0.6667, 0.1667, 0.1614], ["Si", 0.8333, 0.5, 0.1614], ["Si", 0.0, 0.8333, 0.1614], ["Si", 0.0, 0.3333, 0.1614], ["C", 1.0, 0.5, 0.1747], ["C", 0.1667, 0.8333, 0.1747], ["C", 0.0, 0.0, 0.1747], ["C", 0.1667, 0.3333, 0.1747], ["C", 0.3333, 0.6667, 0.1747], ["C", 0.3333, 0.1667, 0.1747], ["C", 0.5, 0.5, 0.1747], ["C", 0.6667, 0.8333, 0.1747], ["C", 0.5, 1.0, 0.1747], ["C", 0.6667, 0.3333, 0.1747], ["C", 0.8333, 0.6667, 0.1747], ["C", 0.8333, 0.1667, 0.1747], ["Si", 1.0, 0.5, 0.2152], ["Si", 0.1667, 0.8333, 0.2152], ["Si", 0.0, 0.0, 0.2152], ["Si", 0.1667, 0.3333, 0.2152], ["Si", 0.3333, 0.6667, 0.2152], ["Si", 0.3333, 0.1667, 0.2152], ["Si", 0.5, 0.5, 0.2152], ["Si", 0.6667, 0.8333, 0.2152], ["Si", 0.5, 1.0, 0.2152], ["Si", 0.6667, 0.3333, 0.2152], ["Si", 0.8333, 0.6667, 0.2152], ["Si", 0.8333, 0.1667, 0.2152], ["C", 0.1667, 0.6667, 0.2286], ["C", 0.3333, 0.0, 0.2286], ["C", 0.1667, 0.1667, 0.2286], ["C", 0.3333, 0.5, 0.2286], ["C", 0.5, 0.8333, 0.2286], ["C", 0.5, 0.3333, 0.2286], ["C", 0.6667, 0.6667, 0.2286], ["C", 0.8333, 0.0, 0.2286], ["C", 0.6667, 0.1667, 0.2286], ["C", 0.8333, 0.5, 0.2286], ["C", 0.0, 0.8333, 0.2286], ["C", 0.0, 0.3333, 0.2286], ["H", 0.1667, 0.6667, 0.2515], ["H", 0.3333, 0.0, 0.2515], ["H", 0.1667, 0.1667, 0.2515], ["H", 0.3333, 0.5, 0.2515], ["H", 0.5, 0.8333, 0.2515], ["H", 0.5, 0.3333, 0.2515], ["H", 0.6667, 0.6667, 0.2515], ["H", 0.8333, 0.0, 0.2515], ["H", 0.6667, 0.1667, 0.2515], ["H", 0.8333, 0.5, 0.2515], ["H", 0.0, 0.8333, 0.2515], ["H", 0.0, 0.3333, 0.2515], ["O", 0.5827, 0.9241, 0.9072], ["Pr", 0.9155, 0.8739, 0.6592], ["O", 0.1542, 0.4345, 0.9103], ["O", 0.6048, 0.4771, 0.8139], ["O", 0.1725, 0.3343, 0.6218], ["O", 0.7192, 0.4799, 0.7425], ["Pr", 0.4489, 0.5721, 0.7943], ["Pr", 0.2575, 0.801, 0.6517], ["O", 0.4753, 0.9835, 0.6192], ["O", 0.0194, 0.6935, 0.9106], ["O", 0.6543, 0.3245, 0.621], ["O", 0.4548, 0.9426, 0.8125], ["O", 0.5301, 0.0619, 0.7185], ["O", 0.4338, 0.5767, 0.9013], ["O", 0.0034, 0.4542, 0.7377], ["O", 0.0498, 0.6803, 0.8143], ["O", 0.3851, 0.2399, 0.7283], ["Pr", 0.974, 0.2204, 0.9315], ["O", 0.8118, 0.4414, 0.6771], ["Hf", 0.231, 0.5581, 0.731], ["O", 0.1574, 0.3295, 0.9659], ["Hf", 0.8509, 0.3132, 0.864], ["O", 0.911, 0.0006, 0.8011], ["O", 0.0212, 0.0202, 0.6205], ["O", 0.7882, 0.083, 0.7512], ["O", 0.5008, 0.3702, 0.6714], ["O", 0.8067, 0.1554, 0.9653], ["Pr", 0.7039, 0.0321, 0.7975], ["O", 0.494, 0.3077, 0.9045], ["O", 0.5241, 0.521, 0.9645], ["O", 0.8265, 0.6573, 0.622], ["Pr", 0.5761, 0.5039, 0.8671], ["Hf", 0.2618, 0.5025, 0.8717], ["O", 0.1522, 0.0009, 0.8533], ["O", 0.2156, 0.7463, 0.7271], ["Pr", 0.4828, 0.1956, 0.8102], ["O", 0.3616, 0.0484, 0.6664], ["Hf", 0.6943, 0.4872, 0.6503], ["O", 0.4764, 0.1459, 0.8571], ["O", 0.3142, 0.0586, 0.7737], ["O", 0.3077, 0.6497, 0.7718], ["Pr", 0.5269, 0.4779, 0.716], ["Pr", 0.0911, 0.9255, 0.9359], ["O", 0.1075, 0.1062, 0.6795], ["Pr", 0.9493, 0.6318, 0.716], ["Pr", 0.6098, 0.7508, 0.9326], ["O", 0.431, 0.6084, 0.8423], ["Pr", 0.6051, 0.8885, 0.7191], ["O", 0.8413, 0.6918, 0.9639], ["O", 0.3235, 0.1551, 0.9635], ["O", 0.9998, 0.501, 0.9621], ["O", 0.7051, 0.2644, 0.7877], ["Pr", 0.0525, 0.7326, 0.8611], ["O", 0.2888, 0.2788, 0.8035], ["O", 0.3162, 0.9754, 0.9034], ["Hf", 0.2623, 0.2141, 0.7625], ["O", 0.3645, 0.6669, 0.9647], ["Pr", 0.2324, 0.8092, 0.7824], ["O", 0.2929, 0.4119, 0.7498], ["O", 0.9821, 0.0156, 0.9651], ["Pr", 0.4737, 0.9188, 0.8646], ["Pr", 0.2063, 0.6635, 0.9308], ["O", 0.8162, 0.1671, 0.689], ["O", 0.6719, 0.8252, 0.6223], ["O", 0.0114, 0.521, 0.6211], ["O", 0.0697, 0.0755, 0.7504], ["O", 0.4368, 0.6406, 0.7116], ["O", 0.3024, 0.3245, 0.865], ["Pr", 0.2888, 0.0027, 0.7121], ["O", 0.0683, 0.8043, 0.6818], ["O", 0.2424, 0.6869, 0.8734], ["O", 0.1578, 0.8582, 0.6182], ["O", 0.1581, 0.1375, 0.9101], ["O", 0.4914, 0.9774, 0.9666], ["Pr", 0.2864, 0.2073, 0.6456], ["O", 0.8229, 0.1721, 0.6222], ["Pr", 0.9985, 0.3571, 0.6528], ["Pr", 0.4932, 0.6594, 0.6539], ["O", 0.8249, 0.4798, 0.8547], ["O", 0.9505, 0.7556, 0.7623], ["O", 0.5073, 0.4885, 0.6208], ["O", 0.3311, 0.6656, 0.6206], ["O", 0.1583, 0.4346, 0.6927], ["Pr", 0.0845, 0.1571, 0.833], ["O", 0.7007, 0.6506, 0.6754], ["O", 0.511, 0.8698, 0.6721], ["O", 0.6571, 0.7831, 0.7719], ["O", 0.7236, 0.6579, 0.9028], ["Pr", 0.3417, 0.3637, 0.9337], ["O", 0.053, 0.3591, 0.8534], ["O", 0.8106, 0.2877, 0.9051], ["O", 0.1787, 0.8218, 0.9657], ["Hf", 0.8727, 0.8909, 0.7609], ["Pr", 0.5574, 0.1251, 0.9307], ["Pr", 0.736, 0.2644, 0.734], ["O", 0.661, 0.3273, 0.9642], ["Pr", 0.7991, 0.5154, 0.9304], ["O", 0.7413, 0.1203, 0.8463], ["Pr", 0.6136, 0.1124, 0.6576], ["Pr", 0.0077, 0.1852, 0.7135], ["O", 0.8345, 0.8926, 0.7183], ["Pr", 0.8197, 0.5291, 0.7927], ["Hf", 0.3129, 0.139, 0.8815]]}, "structure_after_r2scan": {"lattice_angstrom": [[9.228, 5.328, 0.0], [-9.228, 5.328, 0.0], [0.0, 0.0, 46.808]], "sites_fractional": [["Si", 0.0007, 0.5025, 0.5876], ["Si", 0.1617, 0.8371, 0.5852], ["Si", 0.9967, 0.9974, 0.5861], ["Si", 0.1695, 0.3361, 0.5863], ["Si", 0.3316, 0.6679, 0.5861], ["Si", 0.334, 0.1654, 0.5756], ["Si", 0.5011, 0.5027, 0.5853], ["Si", 0.6663, 0.8311, 0.5888], ["Si", 0.4955, 0.9942, 0.5853], ["Si", 0.6644, 0.3275, 0.5863], ["Si", 0.8292, 0.6624, 0.5874], ["Si", 0.8301, 0.1655, 0.5875], ["C", 0.1653, 0.6695, 0.5728], ["C", 0.3319, 0.998, 0.5704], ["C", 0.1658, 0.1663, 0.5721], ["C", 0.3334, 0.5009, 0.5724], ["C", 0.5004, 0.8311, 0.5726], ["C", 0.5011, 0.3343, 0.5718], ["C", 0.667, 0.6668, 0.5725], ["C", 0.8315, 0.9998, 0.5735], ["C", 0.6636, 0.1633, 0.5726], ["C", 0.831, 0.4968, 0.5734], ["C", 0.9936, 0.8303, 0.5722], ["C", 0.0, 0.3333, 0.5736], ["Si", 0.1658, 0.6668, 0.5323], ["Si", 0.3332, 0.9986, 0.5303], ["Si", 0.1655, 0.1664, 0.5308], ["Si", 0.3334, 0.5011, 0.5321], ["Si", 0.501, 0.8328, 0.5324], ["Si", 0.5014, 0.3345, 0.5307], ["Si", 0.667, 0.6678, 0.5324], ["Si", 0.832, 0.9991, 0.5328], ["Si", 0.667, 0.166, 0.5322], ["Si", 0.8333, 0.4994, 0.5326], ["Si", 0.9973, 0.8314, 0.5321], ["Si", 1.0, 0.3337, 0.5327], ["C", 0.1667, 0.5, 0.5183], ["C", 0.3333, 0.8333, 0.5183], ["C", 0.1667, 1.0, 0.5183], ["C", 0.3333, 0.3333, 0.5183], ["C", 0.5, 0.6667, 0.5183], ["C", 0.5, 0.1667, 0.5183], ["C", 0.6667, 0.5, 0.5183], ["C", 0.8333, 0.8333, 0.5183], ["C", 0.6667, 1.0, 0.5183], ["C", 0.8333, 0.3333, 0.5183], ["C", 0.0, 0.6667, 0.5183], ["C", 0.0, 0.1667, 0.5183], ["Si", 0.1667, 0.5, 0.4779], ["Si", 0.3333, 0.8333, 0.4779], ["Si", 0.1667, 1.0, 0.4779], ["Si", 0.3333, 0.3333, 0.4779], ["Si", 0.5, 0.6667, 0.4779], ["Si", 0.5, 0.1667, 0.4779], ["Si", 0.6667, 0.5, 0.4779], ["Si", 0.8333, 0.8333, 0.4779], ["Si", 0.6667, 1.0, 0.4779], ["Si", 0.8333, 0.3333, 0.4779], ["Si", 0.0, 0.6667, 0.4779], ["Si", 0.0, 0.1667, 0.4779], ["C", 0.1667, 0.6667, 0.4644], ["C", 0.3333, 0.0, 0.4644], ["C", 0.1667, 0.1667, 0.4644], ["C", 0.3333, 0.5, 0.4644], ["C", 0.5, 0.8333, 0.4644], ["C", 0.5, 0.3333, 0.4644], ["C", 0.6667, 0.6667, 0.4644], ["C", 0.8333, 0.0, 0.4644], ["C", 0.6667, 0.1667, 0.4644], ["C", 0.8333, 0.5, 0.4644], ["C", 0.0, 0.8333, 0.4644], ["C", 0.0, 0.3333, 0.4644], ["Si", 0.1667, 0.6667, 0.4241], ["Si", 0.3333, 0.0, 0.4241], ["Si", 0.1667, 0.1667, 0.4241], ["Si", 0.3333, 0.5, 0.4241], ["Si", 0.5, 0.8333, 0.4241], ["Si", 0.5, 0.3333, 0.4241], ["Si", 0.6667, 0.6667, 0.4241], ["Si", 0.8333, 0.0, 0.4241], ["Si", 0.6667, 0.1667, 0.4241], ["Si", 0.8333, 0.5, 0.4241], ["Si", 0.0, 0.8333, 0.4241], ["Si", 0.0, 0.3333, 0.4241], ["C", 1.0, 0.5, 0.4108], ["C", 0.1667, 0.8333, 0.4108], ["C", 0.0, 0.0, 0.4108], ["C", 0.1667, 0.3333, 0.4108], ["C", 0.3333, 0.6667, 0.4108], ["C", 0.3333, 0.1667, 0.4108], ["C", 0.5, 0.5, 0.4108], ["C", 0.6667, 0.8333, 0.4108], ["C", 0.5, 1.0, 0.4108], ["C", 0.6667, 0.3333, 0.4108], ["C", 0.8333, 0.6667, 0.4108], ["C", 0.8333, 0.1667, 0.4108], ["Si", 1.0, 0.5, 0.3703], ["Si", 0.1667, 0.8333, 0.3703], ["Si", 0.0, 0.0, 0.3703], ["Si", 0.1667, 0.3333, 0.3703], ["Si", 0.3333, 0.6667, 0.3703], ["Si", 0.3333, 0.1667, 0.3703], ["Si", 0.5, 0.5, 0.3703], ["Si", 0.6667, 0.8333, 0.3703], ["Si", 0.5, 1.0, 0.3703], ["Si", 0.6667, 0.3333, 0.3703], ["Si", 0.8333, 0.6667, 0.3703], ["Si", 0.8333, 0.1667, 0.3703], ["C", 0.1667, 0.6667, 0.3568], ["C", 0.3333, 0.0, 0.3568], ["C", 0.1667, 0.1667, 0.3568], ["C", 0.3333, 0.5, 0.3568], ["C", 0.5, 0.8333, 0.3568], ["C", 0.5, 0.3333, 0.3568], ["C", 0.6667, 0.6667, 0.3568], ["C", 0.8333, 0.0, 0.3568], ["C", 0.6667, 0.1667, 0.3568], ["C", 0.8333, 0.5, 0.3568], ["C", 0.0, 0.8333, 0.3568], ["C", 0.0, 0.3333, 0.3568], ["H", 0.1667, 0.6667, 0.334], ["H", 0.3333, 0.0, 0.334], ["H", 0.1667, 0.1667, 0.334], ["H", 0.3333, 0.5, 0.334], ["H", 0.5, 0.8333, 0.334], ["H", 0.5, 0.3333, 0.334], ["H", 0.6667, 0.6667, 0.334], ["H", 0.8333, 0.0, 0.334], ["H", 0.6667, 0.1667, 0.334], ["H", 0.8333, 0.5, 0.334], ["H", 0.0, 0.8333, 0.334], ["H", 0.0, 0.3333, 0.334], ["Si", 0.0021, 0.5005, 0.997], ["Si", 0.1733, 0.8309, 0.0001], ["Si", 0.9986, 0.0032, 0.999], ["Si", 0.1662, 0.3322, 0.0002], ["Si", 0.3403, 0.6648, 0.9991], ["Si", 0.3313, 0.1628, 0.9984], ["Si", 0.5034, 0.5018, 0.9992], ["Si", 0.6673, 0.8349, 0.0089], ["Si", 0.4995, 0.9988, 0.0006], ["Si", 0.6659, 0.3326, 0.9982], ["Si", 0.8388, 0.6729, 0.998], ["Si", 0.8267, 0.1666, 0.9991], ["C", 0.1701, 0.6631, 0.0126], ["C", 0.3342, 0.9998, 0.0137], ["C", 0.166, 0.1656, 0.0131], ["C", 0.3357, 0.4984, 0.0132], ["C", 0.4999, 0.8326, 0.0147], ["C", 0.4997, 0.3329, 0.0121], ["C", 0.6701, 0.6681, 0.0133], ["C", 0.8336, 0.0028, 0.0137], ["C", 0.6648, 0.1675, 0.0135], ["C", 0.8348, 0.5024, 0.0113], ["C", 0.0042, 0.8367, 0.0121], ["C", 0.9978, 0.3326, 0.0122], ["Si", 0.1668, 0.6649, 0.0531], ["Si", 0.3334, 0.0007, 0.0536], ["Si", 0.1669, 0.1661, 0.0533], ["Si", 0.3331, 0.499, 0.0534], ["Si", 0.499, 0.833, 0.055], ["Si", 0.4991, 0.3325, 0.0529], ["Si", 0.6672, 0.6659, 0.0545], ["Si", 0.8342, 0.0015, 0.0546], ["Si", 0.6663, 0.1677, 0.0535], ["Si", 0.8342, 0.5005, 0.0525], ["Si", 0.0014, 0.8341, 0.053], ["Si", 0.9991, 0.3338, 0.0529], ["C", 0.1667, 0.5, 0.0671], ["C", 0.3333, 0.8333, 0.0671], ["C", 0.1667, 1.0, 0.0671], ["C", 0.3333, 0.3333, 0.0671], ["C", 0.5, 0.6667, 0.0671], ["C", 0.5, 0.1667, 0.0671], ["C", 0.6667, 0.5, 0.0671], ["C", 0.8333, 0.8333, 0.0671], ["C", 0.6667, 1.0, 0.0671], ["C", 0.8333, 0.3333, 0.0671], ["C", 0.0, 0.6667, 0.0671], ["C", 0.0, 0.1667, 0.0671], ["Si", 0.1667, 0.5, 0.1076], ["Si", 0.3333, 0.8333, 0.1076], ["Si", 0.1667, 1.0, 0.1076], ["Si", 0.3333, 0.3333, 0.1076], ["Si", 0.5, 0.6667, 0.1076], ["Si", 0.5, 0.1667, 0.1076], ["Si", 0.6667, 0.5, 0.1076], ["Si", 0.8333, 0.8333, 0.1076], ["Si", 0.6667, 1.0, 0.1076], ["Si", 0.8333, 0.3333, 0.1076], ["Si", 0.0, 0.6667, 0.1076], ["Si", 0.0, 0.1667, 0.1076], ["C", 0.1667, 0.6667, 0.1211], ["C", 0.3333, 0.0, 0.1211], ["C", 0.1667, 0.1667, 0.1211], ["C", 0.3333, 0.5, 0.1211], ["C", 0.5, 0.8333, 0.1211], ["C", 0.5, 0.3333, 0.1211], ["C", 0.6667, 0.6667, 0.1211], ["C", 0.8333, 0.0, 0.1211], ["C", 0.6667, 0.1667, 0.1211], ["C", 0.8333, 0.5, 0.1211], ["C", 0.0, 0.8333, 0.1211], ["C", 0.0, 0.3333, 0.1211], ["Si", 0.1667, 0.6667, 0.1614], ["Si", 0.3333, 0.0, 0.1614], ["Si", 0.1667, 0.1667, 0.1614], ["Si", 0.3333, 0.5, 0.1614], ["Si", 0.5, 0.8333, 0.1614], ["Si", 0.5, 0.3333, 0.1614], ["Si", 0.6667, 0.6667, 0.1614], ["Si", 0.8333, 0.0, 0.1614], ["Si", 0.6667, 0.1667, 0.1614], ["Si", 0.8333, 0.5, 0.1614], ["Si", 0.0, 0.8333, 0.1614], ["Si", 0.0, 0.3333, 0.1614], ["C", 1.0, 0.5, 0.1747], ["C", 0.1667, 0.8333, 0.1747], ["C", 0.0, 0.0, 0.1747], ["C", 0.1667, 0.3333, 0.1747], ["C", 0.3333, 0.6667, 0.1747], ["C", 0.3333, 0.1667, 0.1747], ["C", 0.5, 0.5, 0.1747], ["C", 0.6667, 0.8333, 0.1747], ["C", 0.5, 1.0, 0.1747], ["C", 0.6667, 0.3333, 0.1747], ["C", 0.8333, 0.6667, 0.1747], ["C", 0.8333, 0.1667, 0.1747], ["Si", 1.0, 0.5, 0.2152], ["Si", 0.1667, 0.8333, 0.2152], ["Si", 0.0, 0.0, 0.2152], ["Si", 0.1667, 0.3333, 0.2152], ["Si", 0.3333, 0.6667, 0.2152], ["Si", 0.3333, 0.1667, 0.2152], ["Si", 0.5, 0.5, 0.2152], ["Si", 0.6667, 0.8333, 0.2152], ["Si", 0.5, 1.0, 0.2152], ["Si", 0.6667, 0.3333, 0.2152], ["Si", 0.8333, 0.6667, 0.2152], ["Si", 0.8333, 0.1667, 0.2152], ["C", 0.1667, 0.6667, 0.2286], ["C", 0.3333, 0.0, 0.2286], ["C", 0.1667, 0.1667, 0.2286], ["C", 0.3333, 0.5, 0.2286], ["C", 0.5, 0.8333, 0.2286], ["C", 0.5, 0.3333, 0.2286], ["C", 0.6667, 0.6667, 0.2286], ["C", 0.8333, 0.0, 0.2286], ["C", 0.6667, 0.1667, 0.2286], ["C", 0.8333, 0.5, 0.2286], ["C", 0.0, 0.8333, 0.2286], ["C", 0.0, 0.3333, 0.2286], ["H", 0.1667, 0.6667, 0.2515], ["H", 0.3333, 0.0, 0.2515], ["H", 0.1667, 0.1667, 0.2515], ["H", 0.3333, 0.5, 0.2515], ["H", 0.5, 0.8333, 0.2515], ["H", 0.5, 0.3333, 0.2515], ["H", 0.6667, 0.6667, 0.2515], ["H", 0.8333, 0.0, 0.2515], ["H", 0.6667, 0.1667, 0.2515], ["H", 0.8333, 0.5, 0.2515], ["H", 0.0, 0.8333, 0.2515], ["H", 0.0, 0.3333, 0.2515], ["O", 0.6013, 0.9256, 0.9063], ["Pr", 0.8878, 0.8636, 0.6589], ["O", 0.1685, 0.4349, 0.9103], ["O", 0.6168, 0.4745, 0.8141], ["O", 0.1807, 0.3295, 0.6212], ["O", 0.732, 0.4824, 0.7438], ["Pr", 0.474, 0.5839, 0.7962], ["Pr", 0.2513, 0.7922, 0.6534], ["O", 0.4687, 0.9816, 0.6192], ["O", 0.0328, 0.7006, 0.9108], ["O", 0.6448, 0.3179, 0.6215], ["O", 0.4756, 0.9393, 0.8098], ["O", 0.5097, 0.0293, 0.7288], ["O", 0.4463, 0.5692, 0.9014], ["O", 0.9981, 0.4328, 0.7291], ["O", 0.0613, 0.6706, 0.8135], ["O", 0.4126, 0.2432, 0.737], ["Pr", 0.9862, 0.217, 0.9319], ["O", 0.7241, 0.4113, 0.6839], ["Hf", 0.2286, 0.5495, 0.7276], ["O", 0.1658, 0.3309, 0.9654], ["Hf", 0.8669, 0.3127, 0.864], ["O", 0.966, 0.0448, 0.7924], ["O", 0.014, 0.0111, 0.6204], ["O", 0.7913, 0.0857, 0.7482], ["O", 0.4516, 0.3766, 0.6684], ["O", 0.8095, 0.1543, 0.9646], ["Pr", 0.7263, 0.0433, 0.7954], ["O", 0.5061, 0.3015, 0.9041], ["O", 0.5246, 0.5225, 0.9645], ["O", 0.8192, 0.6502, 0.6228], ["Pr", 0.5871, 0.4927, 0.8665], ["Hf", 0.2771, 0.5032, 0.872], ["O", 0.1513, 0.9951, 0.8548], ["O", 0.2064, 0.7394, 0.7302], ["Pr", 0.4871, 0.1907, 0.8064], ["O", 0.3625, 0.0478, 0.6703], ["Hf", 0.6599, 0.4787, 0.6487], ["O", 0.4744, 0.1395, 0.854], ["O", 0.2849, 0.0408, 0.7789], ["O", 0.3182, 0.6294, 0.7686], ["Pr", 0.5438, 0.4647, 0.7135], ["Pr", 0.1005, 0.9256, 0.9359], ["O", 0.0739, 0.1353, 0.674], ["Pr", 0.9501, 0.6225, 0.7157], ["Pr", 0.6207, 0.7399, 0.9301], ["O", 0.4517, 0.6157, 0.8433], ["Pr", 0.5937, 0.8687, 0.721], ["O", 0.8389, 0.69, 0.9631], ["O", 0.321, 0.1526, 0.9635], ["O", 0.0059, 0.5047, 0.9617], ["O", 0.7142, 0.2623, 0.7862], ["Pr", 0.0653, 0.7315, 0.8608], ["O", 0.3052, 0.3036, 0.7998], ["O", 0.3341, 0.977, 0.9034], ["Hf", 0.2473, 0.2023, 0.7613], ["O", 0.3711, 0.6716, 0.9649], ["Pr", 0.2471, 0.7997, 0.7824], ["O", 0.2117, 0.3503, 0.7398], ["O", 0.9801, 0.01, 0.9642], ["Pr", 0.489, 0.9228, 0.863], ["Pr", 0.2153, 0.664, 0.9306], ["O", 0.8142, 0.1854, 0.6875], ["O", 0.6685, 0.8222, 0.6234], ["O", 0.0075, 0.508, 0.6223], ["O", 0.0915, 0.0416, 0.7389], ["O", 0.4437, 0.6164, 0.7151], ["O", 0.3188, 0.324, 0.8638], ["Pr", 0.2835, 0.9896, 0.7161], ["O", 0.0589, 0.806, 0.6818], ["O", 0.2582, 0.689, 0.8732], ["O", 0.1663, 0.8696, 0.6189], ["O", 0.1653, 0.138, 0.91], ["O", 0.4952, 0.9781, 0.9668], ["Pr", 0.2535, 0.1672, 0.6453], ["O", 0.8204, 0.1715, 0.6223], ["Pr", 0.0142, 0.3426, 0.6521], ["Pr", 0.4571, 0.6308, 0.6567], ["O", 0.8385, 0.4803, 0.857], ["O", 0.9544, 0.7457, 0.7613], ["O", 0.5091, 0.4943, 0.6198], ["O", 0.3261, 0.665, 0.6208], ["O", 0.2004, 0.5381, 0.682], ["Pr", 0.1125, 0.1694, 0.8315], ["O", 0.6818, 0.6477, 0.6739], ["O", 0.5045, 0.8611, 0.6747], ["O", 0.6837, 0.7981, 0.7757], ["O", 0.7378, 0.6539, 0.9018], ["Pr", 0.3513, 0.3579, 0.9336], ["O", 0.0684, 0.3559, 0.8534], ["O", 0.8256, 0.2842, 0.9051], ["O", 0.184, 0.8207, 0.9656], ["Hf", 0.8919, 0.8901, 0.7585], ["Pr", 0.5758, 0.1227, 0.9303], ["Pr", 0.718, 0.2551, 0.7312], ["O", 0.6648, 0.3276, 0.9633], ["Pr", 0.814, 0.5153, 0.9301], ["O", 0.7539, 0.1227, 0.8454], ["Pr", 0.6135, 0.106, 0.6563], ["Pr", 0.9886, 0.176, 0.7164], ["O", 0.8257, 0.8842, 0.7176], ["Pr", 0.8278, 0.5233, 0.7916], ["Hf", 0.3219, 0.1338, 0.8814]]}, "definitions": "The barrier for holes is the channel's valence edge less the insulator's, and that for electrons is the insulator's conduction edge less the channel's. By our own rule, the glass's valence edge passes over one filled level for every 20 anions, which in oxides usually puts it 0.2 to 0.7 eV under the highest, and with nitrogen can put it further. Its conduction edge passes over up to as many empty levels that are spread over fewer than ten atoms.", "notes_on_the_results": {"caveats": ["Half or more of this design's stacks partly crystallised, so its mean barriers aren't those of a wholly amorphous insulator."]}, "run_times": ["r²SCAN and HSE06 on the channel's crystal in our DFT code (8 atoms): 8 s on 16 vCPUs (Intel Xeon).", "melt, quench and vibrations of the glass with PET-MAD, 6 runs (91 atoms): 1,453 to 1,594 s each on 4 vCPUs (AMD EPYC).", "r²SCAN relaxation of the glass in our DFT code, 6 runs (91 atoms): 273 to 526 s each on 16 vCPUs (AMD EPYC, Intel Xeon).", "levels of the glass in our DFT code, once with HSE06 and twice with dielectric-dependent PBE0, 6 runs (91 atoms): 202 to 621 s each on 16 vCPUs (AMD EPYC, Intel Xeon).", "melt and quench of the insulator on the channel with PET-MAD, 10 runs (271 atoms): 1,224 to 1,669 s each on 16 vCPUs (AMD EPYC).", "r²SCAN relaxation of the stack in our DFT code, 10 runs (367 atoms): 248 to 739 s each on 16 vCPUs (AMD EPYC, Intel Xeon)."]}